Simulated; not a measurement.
{"film": "amorphous In–Ga–Zn oxide (In:Ga:Zn = 1:1:4)", "defect": "one H in an oxygen vacancy", "method": "Plane-wave PAW DFT in VASP 6.6.1, with the potentials In_d, Ga_d_GW, Zn, O and H, at 450 eV, in a periodic amorphous cell of about 72 metal atoms, made self-consistent at the one k-point (¼, ¼, ¼). Each run begins with a rough one in PBEsol, which in a charged cell gives a BRMIX warning, as it starts from neutral atoms. Every run is a single point at a structure that r²SCAN relaxed in our DFT code, in a cell that a learned potential had quenched. A defect's structure is a minimum from a search about one site. It needn't be the lowest there, nor its charge the stable one. The cell has one defect for about 100 O, and a uniform background cancels any charge. Its O are matched to the perfect film's by the least movement, which also names any vacant site, and a distance from the defect is from the nearest of that site and its H. r²SCAN and LAK are meta-GGAs, and HSE06 is a screened hybrid. A quadrupole coupling, as NMR sees it, is C_Q = eQV_zz/h, where V_zz is the largest principal value in size of the electric field gradient at the nucleus, with the atoms at rest and no spin. η is that tensor's asymmetry, from 0 to 1, and near 1 the sign of C_Q means little. Q is 2.85783 for ²H, −25.58 for ¹⁷O, 772 for ¹¹⁵In, 107 for ⁷¹Ga and 122 for ⁶⁷Zn, in mb (Pyykkö, Mol. Phys. 116, 1328, 2018), the last good to 8%. The cores are frozen, so their polarisation is left out. The atoms described are any H, any hydroxyl's O, the nearest metal to any H on metal and, where electrons are trapped, the nearby metal or pair of metals whose spheres gain most s electrons in r²SCAN. Beside an H, those must also match the metals that hold the electrons in our DFT code. If that leaves no O or no metal, the most changed one is added, which is that within 4 Å whose 1s level the defect moves most, up or down. In, Ga and Zn count as bonded to O within 2.65, 2.35 and 2.5 Å, and to H within 2.45, 2.2 and 2.25, and H to O within 1.3.", "film's_making": "The film is modelled by 6 cubic, periodic and stoichiometric cells of 156 atoms, with no surface and no hydrogen of their own. A learned potential cooled each from a melt, at 10 K/ps from 1,900 to 700 K, at no pressure. 2 more of this film's cells were dropped for beginning to crystallise. r²SCAN relaxed the cells to zero pressure, though a cube keeps a shear stress of about 1 GPa, and aged them: it put a vacancy (neutral, and +2) or a proton at each O, or a hydride beside each metal atom, relaxed, undid that and relaxed again, and kept any form that was over 0.04 eV lower with no O–O or metal–metal bond. A wider search can still find lower ones. A sputtered or ALD film isn't made so, and its structure may differ.", "known_errors": "Against PySCF's r²SCAN with all electrons in 11 small molecules, the gradients at In, Ga and Zn were on average 10 to 12% too small with the usual potentials, and 2 to 4% with semicore ones, which free the next s and p shells. With either they were about 4% too small at O, and 3% too large at H. In four cells of amorphous InGaZnO₄, semicore potentials raised In's by 10%, Ga's by 9% and Zn's by 4%. No value here is corrected for that. In five defects' cells with the usual potentials, a cutoff of 600 eV or four k-points moved an element's in r²SCAN by under 1% on average. No larger cell was tried, and no second code has repeated a film.", "lab_check": "Against seven measured couplings of Zn, Ga and O in crystalline oxides and hydroxides, r²SCAN's median miss was 20%, which misses our bar of 15%, LAK's 20% and HSE06's 18%. r²SCAN's were 20 to 26% too small at three Ga, 43% at the one Zn, and up to 17% too large at three O. With semicore potentials, which we tried afterwards, its median miss was 18%. We found none at In or H, or in a film.", "series": "Quadrupole couplings: single H atoms in oxygen vacancies in amorphous In–Ga–Zn oxide (In:Ga:Zn = 1:1:4)", "cell": {"name": "cell 3, site 128", "atoms_with_no_defect": "In12 Ga12 Zn48 O84", "side_Å": 12.46, "film's_density_g/cm³": 5.7}, "charge": "−1", "hydrogen_is": "H on metal", "metals_about_the_vacant_site_in_the_perfect_film": "InZn3", "atoms_within_4_Å_of_the_defect_or_described_below,_by_their_numbers_in_this_cell,_xyz_in_Å": "the vacant site: -1.85 -3.34 1.71; H 155: 0.00 0.00 0.00; Ga 16: -1.46 -4.57 2.54; Zn 62: 0.31 0.71 1.48; In 0: -0.96 -2.04 2.51; Zn 39: -0.01 -1.72 -0.48; Zn 44: -1.98 0.36 -0.32; O 94: -1.79 -1.35 0.73; O 118: 1.18 2.07 -0.12; O 137: -2.08 -5.69 1.14; Zn 35: -2.17 -4.53 -0.41; Zn 32: -3.70 -1.72 0.78; O 89: -3.69 -3.34 -0.39; O 131: 0.89 -1.33 -2.30; O 104: -1.42 1.46 -1.95; O 97: 1.05 -2.41 1.09; O 125: 2.33 0.14 1.82; O 115: 0.28 -5.40 2.50; O 110: -2.63 -0.78 3.29; O 148: -4.81 -2.78 2.58; O 102: -2.47 1.54 1.20; O 76: -1.09 -3.11 -1.37; O 91: -1.79 -5.31 4.24; O 107: 0.02 -0.28 3.27; In 11: 0.05 2.95 -1.62; O 101: -0.20 2.55 2.34; Zn 36: 1.45 -4.27 1.21; Zn 57: 2.88 -1.63 1.13; Ga 17: 2.62 -0.80 -2.22; O 100: -0.66 -2.36 4.89; O 75: -3.37 -0.75 -1.26; Zn 37: -0.18 5.86 0.76; In 4: -4.13 -1.79 4.32; O 132: 3.45 -1.47 -0.70; Zn 30: -5.21 -4.58 3.13; Zn 61: 2.98 2.30 -0.98; Zn 47: -1.76 -3.91 5.55; Ga 19: -2.77 -2.35 -1.94; In 9: 1.62 3.18 1.63; Zn 46: -3.86 5.70 1.19", "about_this_form": ["A wider search in r²SCAN has since found a lower form at this site and charge.", "Its H is bonded as at charge +1, and metals nearby trap the two further electrons. Except in Ga-rich films with no In, such forms nearly always lie over their site's form at +1 in HSE06, even with the Fermi level at the conduction edge."], "nuclei": [{"nucleus": "²H of atom 155", "is": "an H on metal", "neighbours_(and_how_many_O_each_metal_has)": "Zn at 1.67 Å (4 O), Zn at 1.79 Å (4 O), Zn at 2.04 Å (4 O); nearest O at 2.36 and 2.39 Å", "C_Q_MHz": {"r²SCAN": 0.052, "LAK": 0.053, "HSE06": 0.054}, "η": {"r²SCAN": 0.34, "LAK": 0.36, "HSE06": 0.38}}, {"nucleus": "¹⁷O of atom 94", "is": "the most changed O within 4 Å", "neighbours_(and_how_many_O_each_metal_has)": "Zn at 1.94 Å (5 O), Zn at 2.02 Å (4 O), In at 2.08 Å (5 O), Zn at 2.19 Å (4 O)", "from_the_defect_Å": 2.21, "in_the_perfect_film": "Zn at 1.91 Å (5 O), Zn at 1.95 Å (4 O), Zn at 1.96 Å (4 O), In at 2.18 Å (6 O)", "moved_from_there_Å": 1.4, "in_the_perfect_film_in_r²SCAN": {"C_Q_MHz": 2.04, "η": 0.51}, "C_Q_MHz": {"r²SCAN": 3.63, "LAK": 3.43, "HSE06": 3.74}, "η": {"r²SCAN": 0.34, "LAK": 0.34, "HSE06": 0.34}}, {"nucleus": "⁶⁷Zn of atom 62", "is": "the nearest metal to an H on metal", "neighbours": "O at 2.07, 2.10, 2.13 and 2.27 Å; H at 1.67 Å; nearest metal In at 2.80 Å", "from_the_defect_Å": 1.67, "in_the_perfect_film": "O at 1.91, 2.07, 2.10, 2.13 and 2.19 Å; nearest metal In at 2.67 Å", "moved_from_there_Å": 0.13, "in_the_perfect_film_in_r²SCAN": {"C_Q_MHz": -15.8, "η": 0.51}, "C_Q_MHz": {"r²SCAN": -16.9, "LAK": -17.5, "HSE06": -17.7}, "η": {"r²SCAN": 0.77, "LAK": 0.76, "HSE06": 0.74}}, {"nucleus": "⁷¹Ga of atom 16", "is": "a metal with a share of the trapped electrons", "neighbours": "O at 1.88, 1.90 and 1.92 Å; nearest metal In at 2.58 Å", "from_the_defect_Å": 1.55, "in_the_perfect_film": "O at 1.80, 1.81, 1.86 and 1.87 Å; nearest metal Zn at 2.83 Å", "moved_from_there_Å": 0.31, "s_electrons_gained_in_r²SCAN": 0.11, "in_the_perfect_film_in_r²SCAN": {"C_Q_MHz": -17.3, "η": 0.65}, "C_Q_MHz": {"r²SCAN": -21.9, "LAK": -23.8, "HSE06": -22.7}, "η": {"r²SCAN": 0.71, "LAK": 0.66, "HSE06": 0.72}}, {"nucleus": "¹¹⁵In of atom 0", "is": "a metal with a share of the trapped electrons", "neighbours": "O at 2.08, 2.15, 2.24, 2.41 and 2.48 Å; nearest metal Ga at 2.58 Å", "from_the_defect_Å": 1.77, "in_the_perfect_film": "O at 2.03, 2.11, 2.18, 2.28, 2.32 and 2.33 Å; nearest metal Zn at 2.95 Å", "moved_from_there_Å": 0.39, "s_electrons_gained_in_r²SCAN": 0.09, "in_the_perfect_film_in_r²SCAN": {"C_Q_MHz": -310, "η": 0.53}, "C_Q_MHz": {"r²SCAN": 335, "LAK": 340, "HSE06": 353}, "η": {"r²SCAN": 0.84, "LAK": 0.89, "HSE06": 0.85}}], "other_atoms_within_4_Å": {"columns": "the atom (and its neighbours), its distance from the defect in Å, C_Q in MHz in the perfect film in r²SCAN, the same here in r²SCAN, LAK and HSE06, and η here in r²SCAN", "rows": ["Zn 39 (4 O and 1 H, was 4 O) 1.79 -17.1 13.4 13.7 13.7 0.84", "Zn 44 (4 O and 1 H, was 4 O) 2.04 9.3 19.5 19.7 19.5 0.25", "O 118 (In2Zn2) 2.39 -3.50 -3.67 -3.50 -3.90 0.51", "O 137 (GaZn3) 2.43 1.89 1.21 1.13 1.31 0.53", "Zn 35 (4 O, was 5 O) 2.45 18.2 29.1 29.6 29.5 0.07", "Zn 32 (5 O, was 6 O) 2.62 14.6 19.4 19.9 20.0 0.89", "O 89 (GaZn3) 2.79 2.44 2.73 2.56 2.82 0.37", "O 131 (InGaZn) 2.80 5.13 5.17 4.73 5.40 0.46", "O 104 (InZn3) 2.82 2.16 -1.98 -1.82 -2.18 0.89", "O 97 (InZn3) 2.84 -0.97 -1.71 -1.58 -1.78 0.80", "O 125 (GaZn3) 2.96 2.72 -3.02 -2.88 -3.12 0.99", "O 115 (Ga2Zn2, was Ga2Zn) 3.07 4.14 -2.97 -2.85 -3.09 0.34", "O 110 (In3Ga, was In2GaZn) 3.10 -2.18 -3.78 -3.67 -3.86 0.87", "O 148 (InZn3) 3.13 3.10 2.65 2.43 2.79 0.57", "O 102 (GaZn2) 3.15 4.71 4.90 4.67 5.04 0.73", "O 76 (GaZn3) 3.18 -2.71 -2.56 -2.50 -2.68 0.79", "O 91 (InGa2Zn, was InGaZn) 3.21 5.19 3.17 3.00 3.28 0.46", "O 107 (In2Zn2) 3.29 -2.52 -2.17 -2.12 -2.23 0.59", "In 11 (5 O) 3.36 -124 -161 -159 -170 0.78", "O 101 (InZn3) 3.47 -2.16 -1.80 -1.67 -1.95 0.41", "Zn 36 (4 O) 3.47 -14.5 17.1 17.4 17.7 0.92", "Zn 57 (4 O) 3.49 12.4 13.8 14.1 14.1 0.40", "Ga 17 (4 O) 3.53 -9.9 -13.0 -13.1 -13.6 0.43", "O 100 (In2GaZn) 3.54 -1.60 2.70 2.63 2.86 0.71", "O 75 (GaZn3) 3.67 2.46 4.07 3.90 4.17 0.49", "Zn 37 (5 O, was 4 O) 3.79 19.6 15.7 16.3 15.8 0.52", "In 4 (5 O) 3.80 -130 -52 -50 -55 0.74", "O 132 (Ga2Zn) 3.82 5.49 5.41 4.95 5.65 0.33", "Zn 30 (4 O) 3.86 -22.7 21.5 21.9 22.0 0.93", "Zn 61 (4 O) 3.89 -25.5 -22.7 -23.0 -23.6 0.83", "Zn 47 (4 O) 3.89 -21.2 -21.5 -21.8 -22.2 0.66", "Ga 19 (5 O) 3.89 -12.9 -15.6 -15.8 -16.4 0.24", "In 9 (5 O) 3.93 -203 -178 -176 -188 0.04", "Zn 46 (4 O) 4.00 17.5 15.8 16.0 16.3 0.37"]}, "run_times": ["r²SCAN ground state, with core levels and field gradients, in VASP, 2 runs (156 atoms): 456 to 551 s each on 16 vCPUs (AMD EPYC, Intel Xeon).", "LAK ground state, with core levels and field gradients, in VASP (156 atoms): 583 s on 16 vCPUs (Intel Xeon).", "HSE06 ground state, with core levels and field gradients, in VASP (156 atoms): 3,564 s on 16 vCPUs (AMD EPYC)."]}